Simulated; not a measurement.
{"formula": "Y6Fe2Sb", "space_group": "Immm", "property": "plasma frequency and Fermi velocity", "method": {"name": "r²SCAN", "program": "The DFT code and BoltzTraP2 26.3.1", "known_error": "In our tests on 28 metals, its plasma frequencies missed the measured ones by 13% in the median and were mostly too high, most of all in the magnets Fe and FeSn, at 1.7 and 2.6 times the measured."}, "notes": ["BoltzTraP2 interpolated the bands from 591 irreducible k-points. The sums over the Fermi surface are at 300 K, without spin–orbit coupling. The plasma frequency is Drude's, unscreened. All electrons are taken to have one mean free path λ, which isn't calculated. Correlations that make electrons heavier are left out.", "These are the figures of the magnetic order that is given, and can change much with that order.", "The remaining notes are on the crystal's structure and ground state.", "r²SCAN puts the magnetic metals Cr, Fe and Co too low in energy beside many of their compounds, so one that has been made can seem unstable, most of all where that element is among its competing phases.", "r²SCAN can give a metal moments that are too large, or that the real one lacks, and can choose the wrong order."], "values": {"plasma_frequency_eV": 1.43, "rms_fermi_velocity_1e5_m_per_s": 1.79, "resistivity_times_mean_free_path_1e-16_ohm_m2": 48.1, "lowest_plasma_frequency_eV": 1.08, "highest_plasma_frequency_eV": 1.77, "resistivity_times_mean_free_path_along_best_axis_1e-16_ohm_m2": 33.4, "resistivity_times_mean_free_path_along_worst_axis_1e-16_ohm_m2": 78.7, "spin_polarisation_of_current_percent": 1}, "structure": {"cell": {"a": 9.74, "b": 9.651, "c": 10.147}, "sites": [["Y", "8l", 0, 0.1998, 0.1848], ["Y", "8m", 0.2875, 0, 0.2304], ["Y", "8n", 0.3156, 0.2832, 0], ["Fe", "4e", 0.1149, 0, 0], ["Fe", "4i", 0, 0, 0.3919], ["Sb", "2b", 0, 0.5, 0.5], ["Sb", "2d", 0.5, 0, 0.5]], "relaxed_in": "r²SCAN", "starting_structure": "a calculated one from the Alexandria database"}, "ground_state": {"method": "r²SCAN", "program": "dft", "energy_above_hull_meV_per_atom": 100, "magnetic_order": "ferromagnetic"}, "notes_on_the_results": {"notes": ["The plasma frequency is 1.77 eV along c, 1.36 along b and 1.08 along a, with a root mean square of 1.43.", "The resistivity times λ is 33.4 × 10⁻¹⁶ Ω m² along c, 50.5 along b and 78.7 along a, with a harmonic mean of 48.1.", "The mean plasma frequency is 1.02 eV for the majority spin and 1.01 eV for the minority spin, which add in squares. In these sums the two spins have 0.28 and 0.37 states per eV and atom, with root-mean-square velocities of 1.93 and 1.67 × 10⁵ m/s. With one relaxation time, the current's spin polarisation is 1%, in favour of the majority spin."]}, "run_times": {"this_property": ["r²SCAN single point with band energies, 8 runs (18 atoms, 192 k-points, spin-polarised): from 38 s (bands at 89 k-points) to 3.8 min (bands at 295 k-points) on 16 vCPUs, summing to 14 min.", "BoltzTraP2, band interpolation and Boltzmann transport, 4 runs (18 atoms): from 3 s (20 bands, 38 irreducible k-points) to 6 s (22 bands, 591 irreducible k-points) on 4 vCPUs (Intel Xeon), summing to 17 s.", "Together these used 3.8 vCPU-hours."]}}